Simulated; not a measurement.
{"formula": "KNO2", "space_group": "Cm", "property": "elastic stiffness", "method": {"name": "r²SCAN, from the stresses under strains of about 1% with the atoms relaxed, at 0 K", "program": "dft", "known_error": "In our tests of r²SCAN on semiconductors and insulators without moments, the bulk modulus was typically 6% from the measured one (167 crystals), and the shear modulus 4%, mostly too high (57)."}, "notes": ["The constants are the independent ones, in Voigt's notation, with x along a and y in the plane of a and b.", "The first three moduli are a polycrystal's, as Hill's means of Reuss's and Voigt's bounds, and they give the sound speeds and the Debye temperature. The hydrostatic bulk modulus is a single crystal's, in the limit of zero pressure. The minimum conductivity is Cahill's estimate of what vibrations alone would carry in the same solid fully disordered, at high temperature, and isn't the crystal's.", "An elastically stable crystal can still have unstable vibrations.", "The remaining notes are on the crystal's structure and ground state.", "The gap in r²SCAN is typically 20 to 30% too narrow, by our tests."], "caution": "Some of these results are doubtful; see the notes after them.", "structure": {"cell": {"a": 6.912, "b": 5.713, "c": 4.098, "beta": 116.6}, "sites": [["K", "2a", 0, 0, 0], ["N", "2a", 0.479, 0, 0.4173], ["O", "4b", 0.0757, 0.3143, 0.566]], "relaxed_in": "r²SCAN", "starting_structure": "a calculated one from the Materials Project"}, "values": {"bulk_modulus_GPa": 16.3, "shear_modulus_GPa": 5.1, "young_modulus_GPa": 13.9, "poisson_ratio": 0.36, "elastically_stable": true, "elastic_constants_GPa": {"C11": 20.9, "C12": 6.0, "C13": 15.3, "C22": 39.5, "C23": 22.7, "C33": 27.4, "C44": 8.4, "C55": 11.2, "C66": 2.9, "C15": 8.6, "C25": -5.4, "C35": 0.7, "C46": 3.3}, "density_g_per_cm3": 1.95, "hydrostatic_bulk_modulus_GPa": 13.0, "bulk_modulus_bounds_GPa": [13.0, 19.5], "shear_modulus_bounds_GPa": [2.9, 7.4], "universal_anisotropy_index": 8.5, "bulk_over_shear_modulus": 3.16, "young_moduli_along_x_y_z_GPa": [6.0, 16.7, 6.8], "linear_compressibilities_along_x_y_z_per_TPa": [79.7, 19.4, -22.9], "longitudinal_sound_speed_km_per_s": 3.44, "transverse_sound_speed_km_per_s": 1.62, "mean_sound_speed_km_per_s": 1.82, "debye_temperature_K": 207, "minimum_lattice_thermal_conductivity_W_per_m_K": 0.54}, "measured": ["Measured: density 1.915 g/cm³ (monoclinic)."], "ground_state": {"method": "r²SCAN", "program": "dft", "energy_above_hull_meV_per_atom": 16, "magnetic_order": "none"}, "notes_on_the_results": {"notes": ["The crystal is so anisotropic that its polycrystal's moduli are only a rough guide."]}, "run_times": {"this_property": ["r²SCAN relaxation in a fixed cell for the elastic constants, 9 runs (4 atoms, 252 k-points): from 9 s (1 step) to 30 s (7 steps) on 4 vCPUs (AMD EPYC), summing to 3.1 min."]}}